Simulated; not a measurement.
{"formula": "SmScO3", "space_group": "Pnma", "property": "the elastic constants, and the bulk, shear and Young's moduli, in HSE06", "method": {"name": "small strains in HSE06, starting from the crystal as relaxed in HSE06", "program": "dft", "run_in": "HSE06", "as_run": ["The DFT code strained the relaxed crystal in HSE06. Its stresses are corrected for a coarse k-mesh by runs of r²SCAN."], "in_general": "The crystal is relaxed in HSE06, with D3 dispersion if its ground state is in HSE06+D3 or has layers, chains or molecules, and strained slightly along each independent direction, in its magnetic order. Each cell's atoms are relaxed on a coarse k-mesh, and r²SCAN's change of stress on a fine one corrects for that, except in magnetic, correlated or nearly gapless insulators. The moduli are Hill's means at 0 K. The DFT code relaxes the crystal and each strained cell's atoms, and gives the stresses. Our own scripts combine them and fit the constants.", "caveats": ["Our PAW files hold the 4f electrons of Sm in the core, as those of a trivalent ion, so its 4f moments and levels are left out unless a method treats that shell by name."]}, "notes": ["The DFT code strained the relaxed crystal in HSE06. Its stresses are corrected for a coarse k-mesh by runs of r²SCAN."], "values": {"bulk_modulus_in_HSE06_in_GPa": 177, "shear_modulus_in_HSE06_in_GPa": 90, "Young's_modulus_in_HSE06_in_GPa": 231}, "structure": {"cell": {"a": 5.76, "b": 7.967, "c": 5.508}, "sites": [["Sm", "4c", 0.0592, 0.25, 0.4822], ["Sc", "4a", 0, 0, 0], ["O", "4c", 0.4532, 0.25, 0.617], ["O", "8d", 0.198, 0.5618, 0.6964]], "relaxed_in": "HSE06", "starting_structure": "a measured one from the Crystallography Open Database"}, "notes_on_the_results": {"notes": ["Elastic constants in GPa (atoms relaxed under strains of about 1%, x along a and y in the plane of a and b): C₁₁ = 318, C₁₂ = 121, C₁₃ = 129, C₂₂ = 251, C₂₃ = 114, C₃₃ = 303, C₄₄ = 89.0, C₅₅ = 86.8, C₆₆ = 109.", "A polycrystal, by Hill's mean: bulk modulus 177 GPa, shear modulus 90.3 GPa, Young's modulus 231 GPa, Poisson's ratio 0.28.", "Held at the hybrid's lattice and not its own, and with its atoms relaxed, r²SCAN gives a bulk modulus of 180 GPa and a shear modulus of 89.9 GPa."]}, "run_times": {"this_calculation": ["r²SCAN relaxation in a fixed cell for the elastic constants, 7 runs (20 atoms, 72 k-points, 4 steps): 11 to 24 s each on 16 vCPUs, summing to 2.1 min.", "HSE06 relaxation in a fixed cell for the elastic constants, 6 runs (20 atoms, 18 k-points): from 91 s (3 steps) to 3.5 min (4 steps) on 16 vCPUs, summing to 14 min.", "r²SCAN single point for the elastic constants, 12 runs (20 atoms): from 8 s (18 k-points) to 17 s (72 k-points) on 4 vCPUs (AMD EPYC), summing to 2.4 min.", "Together these used 4.4 vCPU-hours."]}}